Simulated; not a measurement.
{"material": "amorphous SiO₂/largely crystalline HfO₂ with an oxide layer of 75% Ag and 25% Be", "family": "dipole layers between amorphous silica and largely crystalline hafnia", "design": {"dopant": "Be", "codopant": "Ag", "share": 75}, "added_cations_1e14_per_cm2": {"Ag": 5.44, "Be": 1.81}, "method": "Learned potentials made this structure. NEP89 quenched the two films, and PET-MAD relaxed them, and then, with every mass set to 25 u, melted the middle of the stack at 5000 K, held it at 3200 K for 4.5 ps, cooled it to 1400 K in 9 ps and then to 100 K, and relaxed it. r²SCAN at 500 eV (PAW, Γ point, dipole correction) then relaxed it for up to 12 steps, towards 0.12 eV/Å. Atoms tagged 0 stayed where the potentials put them, and those tagged 2 moved as one body. The undoped stacks' and crystalline oxides' values were calculated beforehand in the DFT code, with the same PAW files. A threshold shift is the vacuum step of a blank, which is the same stack with a layer of HfO₂, less this stack's.", "check_against_measurements": "This method missed its check: for six elements, differences between mean shifts were 0.32 V off, where 0.25 was allowed and predicting no change gives 0.44. That supports a large change's direction, and not its size. The other quantities are unchecked. No measured shift was compared for Ag. No measured shift was compared for Be.", "limits": "There is no silicon channel, gate metal or fixed charge, and the layer was put at the interface by hand. The potentials have no explicit long-range electrostatics. PET-MAD's energies favour large dipoles more than r²SCAN's do, so it probably exaggerates differences between layers. The slab's free faces can set its gap. The melt's height is fixed by an assumed volume for each oxide, which the added thickness mostly repeats.", "note": "This is one small glass. Its step scatters from glass to glass by 0.6 to 1.2 V, depending on the layer, so only the mean of many is a prediction. A state's shares are as the DFT code divides it among the atoms, and another division would give other shares.", "zero_of_the_shifts": "The blank only adds HfO₂ to HfO₂, which should shift nothing, yet its vacuum step lies 0.26 ± 0.05 V from that of the stack with no layer, for an unknown cause. So the zero of these shifts is unsure by about that much, and those from the blank were mostly more negative than the measured ones.", "threshold_shift_of_all_cells_V": {"mean": -0.872, "standard_error": 0.078, "cells": 122, "mean_from_the_stack_with_no_layer": -0.612}, "r2SCAN": {"vacuum_step_hafnia_less_silica_eV": 0.046, "slab_gap_eV": 2.391, "highest_filled_state_shares": {"Si": 0.0, "O": 0.53, "Hf": 0.02, "Be": 0.0, "Ag": 0.44}, "lowest_empty_state_shares": {"Si": 0.04, "O": 0.45, "Hf": 0.04, "Be": 0.0, "Ag": 0.47}, "threshold_shift_V": -1.293, "largest_force_left_eV_per_angstrom": 0.082, "dopants": {"Ag": {"effective_coordination_number": 3.51, "oxygen_bond_angstrom": 2.365, "share_of_its_oxygens_on_Si": 0.5, "share_of_its_oxygens_on_Hf": 0.7}, "Be": {"effective_coordination_number": 2.82, "oxygen_bond_angstrom": 1.533, "share_of_its_oxygens_on_Si": 0.33, "share_of_its_oxygens_on_Hf": 0.67}}, "Si_O_Si_bridges": 44, "oxygens_on_one_Si": 8, "O_O_bonds": 0}, "structure_from_the_learned_potentials": {"cell_angstrom": [10.5, 10.5, 28.0], "elements": "Si O O O O O O Si O Si O O Si O Si Si O O O O O O O Si O Si Si Si O Si O O Si O Si O O O Si Si O O O O O O Si Si O O O O O O Si Si O O O O O Si Si O O O O Si O Si O Si Hf O O Hf O O Hf Hf Hf O O Hf O O Hf O O O O O O Hf Hf O O Hf O O O O O O O O Hf O O Hf O O Hf Hf O O Hf O O O O O O Hf O Hf O O O Hf O O O Hf Hf Hf Hf O O O O O Hf Hf Be O O O Ag O Ag O Ag Ag Ag Be Ag", "tags": "1110101010101110100110010101011000111110100101100001110011010011010000012111122211122211212122121112111211122212212212112221211112122121212122221111111111111", "positions_angstrom": [[7.978, 3.388, 11.586], [2.238, 0.048, 11.206], [0.181, 9.012, 11.539], [4.388, 4.452, 6.007], [2.576, 7.89, 11.515], [7.135, 4.186, 5.94], [9.0, 2.152, 11.718], [8.097, 5.47, 6.315], [6.522, 2.757, 11.974], [2.338, 1.19, 5.751], [6.357, 1.344, 9.747], [5.652, 2.505, 7.384], [5.642, 7.347, 9.592], [7.035, 6.511, 9.807], [0.348, 8.72, 15.658], [0.326, 8.301, 8.376], [8.194, 8.372, 11.756], [5.387, 7.601, 7.984], [7.51, 8.94, 6.918], [6.955, 0.083, 12.002], [2.261, 5.248, 10.595], [2.685, 3.723, 7.719], [7.8, 0.941, 7.508], [1.641, 3.792, 10.832], [9.202, 10.196, 5.362], [6.131, 1.315, 11.346], [0.176, 9.542, 5.694], [9.985, 5.236, 12.53], [9.549, 5.746, 5.614], [3.188, 1.33, 10.993], [9.48, 7.894, 15.988], [5.148, 8.707, 5.722], [6.307, 1.23, 8.156], [0.181, 9.492, 7.308], [1.678, 9.062, 10.896], [3.297, 5.877, 12.9], [9.561, 8.094, 9.395], [4.469, 6.532, 10.374], [7.365, 5.125, 9.039], [5.132, 10.328, 5.979], [8.483, 4.587, 12.596], [1.743, 5.409, 5.779], [5.978, 4.854, 8.22], [0.305, 3.946, 11.76], [0.517, 6.892, 7.586], [3.403, 1.667, 9.423], [3.193, 6.384, 11.379], [0.481, 6.482, 6.012], [0.49, 7.967, 5.226], [2.345, 2.781, 5.293], [3.814, 0.568, 5.433], [5.896, 8.724, 10.436], [1.584, 8.742, 9.308], [2.6, 2.722, 11.646], [2.765, 4.144, 6.149], [6.256, 7.944, 6.654], [7.849, 4.005, 10.085], [3.48, 7.35, 15.4], [8.501, 5.274, 7.89], [4.581, 1.036, 11.722], [6.557, 0.323, 5.316], [7.849, 10.387, 6.247], [6.675, 8.959, 11.856], [9.967, 6.448, 11.456], [1.267, 0.123, 5.121], [1.166, 2.925, 9.531], [5.297, 0.058, 7.604], [2.272, 2.344, 8.464], [1.971, 1.234, 7.334], [5.749, 4.013, 6.83], [7.004, 6.656, 6.035], [9.548, 7.947, 11.016], [10.001, 2.252, 22.443], [7.211, 0.421, 19.231], [9.439, 2.991, 15.895], [0.685, 5.841, 18.753], [9.896, 4.096, 18.499], [3.603, 4.001, 22.87], [2.161, 7.5, 21.348], [4.752, 5.75, 22.436], [3.159, 4.093, 17.33], [5.9, 8.417, 13.13], [4.672, 7.546, 18.904], [9.999, 5.752, 22.452], [6.001, 5.75, 20.851], [6.043, 0.499, 22.818], [0.552, 2.333, 18.798], [1.922, 4.049, 19.134], [8.851, 7.503, 22.879], [7.133, 7.475, 19.205], [8.855, 0.508, 22.878], [7.326, 5.633, 17.095], [8.852, 4.0, 22.874], [4.75, 9.247, 22.442], [8.201, 7.454, 17.412], [0.751, 9.245, 20.867], [2.969, 4.338, 15.302], [8.33, 3.802, 17.32], [6.959, 9.065, 17.122], [0.794, 4.003, 22.816], [1.101, 7.953, 14.463], [4.348, 5.76, 17.256], [7.158, 4.009, 19.174], [3.279, 9.248, 21.054], [9.715, 7.109, 18.6], [4.62, 4.019, 18.961], [2.112, 6.059, 14.651], [8.53, 2.253, 21.054], [0.795, 0.502, 22.816], [7.416, 7.502, 21.345], [1.687, 5.865, 16.953], [3.603, 7.5, 22.869], [10.002, 9.251, 22.454], [5.763, 5.734, 18.75], [8.529, 9.254, 21.067], [3.275, 5.75, 21.053], [0.39, 1.622, 15.483], [0.758, 2.251, 20.861], [4.653, 0.562, 18.964], [7.198, 2.122, 17.386], [0.749, 5.755, 20.865], [3.282, 2.249, 21.06], [6.044, 4.007, 22.817], [5.673, 2.296, 18.776], [3.604, 0.498, 22.873], [5.699, 9.3, 18.731], [1.904, 0.75, 19.082], [0.489, 1.931, 13.566], [0.303, 5.442, 13.851], [7.417, 0.503, 21.35], [2.03, 7.287, 19.198], [8.528, 5.753, 21.064], [6.043, 7.496, 22.812], [3.15, 7.547, 17.45], [7.414, 4.003, 21.345], [3.089, 0.64, 17.425], [4.75, 2.25, 22.449], [10.235, 10.231, 15.291], [6.004, 2.256, 20.866], [9.616, 1.157, 18.084], [0.793, 7.502, 22.826], [6.004, 9.246, 20.86], [2.165, 4.0, 21.344], [2.166, 0.499, 21.346], [10.289, 2.501, 12.409], [1.546, 2.475, 17.062], [4.224, 2.312, 17.168], [2.383, 0.728, 15.486], [6.414, 8.976, 15.098], [1.397, 8.865, 16.927], [10.44, 9.438, 18.737], [4.094, 9.38, 17.251], [9.174, 10.478, 13.248], [3.162, 9.406, 14.481], [2.981, 2.498, 14.108], [8.092, 1.031, 18.139], [5.278, 6.484, 14.37]]}, "structure_after_r2SCAN": {"cell_angstrom": [10.5, 10.5, 28.0], "elements": "Si O O O O O O Si O Si O O Si O Si Si O O O O O O O Si O Si Si Si O Si O O Si O Si O O O Si Si O O O O O O Si Si O O O O O O Si Si O O O O O Si Si O O O O Si O Si O Si Hf O O Hf O O Hf Hf Hf O O Hf O O Hf O O O O O O Hf Hf O O Hf O O O O O O O O Hf O O Hf O O Hf Hf O O Hf O O O O O O Hf O Hf O O O Hf O O O Hf Hf Hf Hf O O O O O Hf Hf Be O O O Ag O Ag O Ag Ag Ag Be Ag", "tags": "1110101010101110100110010101011000111110100101100001110011010011010000012111122211122211212122121112111211122212212212112221211112122121212122221111111111111", "positions_angstrom": [[7.996, 3.388, 11.587], [2.232, 0.089, 11.164], [0.19, 9.027, 11.51], [4.388, 4.452, 6.007], [2.625, 7.924, 11.437], [7.135, 4.186, 5.94], [9.017, 2.151, 11.69], [8.097, 5.47, 6.315], [6.542, 2.754, 11.978], [2.338, 1.19, 5.751], [6.362, 1.35, 9.746], [5.652, 2.505, 7.384], [5.659, 7.36, 9.576], [7.047, 6.519, 9.796], [0.505, 8.697, 15.378], [0.326, 8.301, 8.376], [8.179, 8.396, 11.726], [5.387, 7.601, 7.984], [7.51, 8.94, 6.918], [6.921, 0.079, 12.006], [2.215, 5.311, 10.466], [2.685, 3.723, 7.719], [7.8, 0.941, 7.508], [1.635, 3.847, 10.763], [9.202, 10.196, 5.362], [6.123, 1.324, 11.346], [0.176, 9.542, 5.694], [9.995, 5.248, 12.511], [9.549, 5.746, 5.614], [3.178, 1.378, 10.973], [9.628, 7.87, 15.665], [5.148, 8.707, 5.722], [6.307, 1.23, 8.156], [0.181, 9.492, 7.308], [1.686, 9.091, 10.875], [3.323, 5.832, 12.75], [9.559, 8.103, 9.384], [4.481, 6.527, 10.299], [7.365, 5.127, 9.042], [5.132, 10.328, 5.979], [8.492, 4.588, 12.592], [1.743, 5.409, 5.779], [5.978, 4.854, 8.22], [0.295, 3.984, 11.684], [0.517, 6.892, 7.586], [3.42, 1.676, 9.396], [3.19, 6.401, 11.273], [0.481, 6.482, 6.012], [0.49, 7.967, 5.226], [2.345, 2.781, 5.293], [3.814, 0.568, 5.433], [5.915, 8.76, 10.364], [1.586, 8.763, 9.283], [2.632, 2.81, 11.557], [2.765, 4.144, 6.149], [6.256, 7.944, 6.654], [7.842, 4.007, 10.086], [3.598, 7.34, 15.169], [8.501, 5.274, 7.89], [4.568, 1.077, 11.714], [6.557, 0.323, 5.316], [7.849, 10.387, 6.247], [6.65, 8.955, 11.812], [9.946, 6.47, 11.451], [1.267, 0.123, 5.121], [1.144, 2.92, 9.498], [5.297, 0.058, 7.604], [2.272, 2.344, 8.464], [1.971, 1.234, 7.334], [5.749, 4.013, 6.83], [7.004, 6.656, 6.035], [9.546, 7.971, 11.011], [10.19, 2.261, 22.162], [7.42, 0.443, 18.932], [9.609, 3.008, 15.596], [0.846, 5.84, 18.497], [10.084, 4.098, 18.205], [3.792, 4.01, 22.589], [2.35, 7.508, 21.067], [4.941, 5.758, 22.155], [3.357, 4.087, 17.095], [5.804, 8.342, 13.002], [4.858, 7.552, 18.647], [10.188, 5.76, 22.171], [6.19, 5.759, 20.57], [6.232, 0.508, 22.536], [0.743, 2.351, 18.53], [2.105, 4.048, 18.873], [9.04, 7.511, 22.597], [7.322, 7.484, 18.912], [9.044, 0.517, 22.597], [7.504, 5.639, 16.779], [9.041, 4.009, 22.592], [4.939, 9.256, 22.161], [8.369, 7.458, 17.107], [0.94, 9.254, 20.585], [3.216, 4.341, 15.064], [8.516, 3.82, 17.022], [7.146, 9.09, 16.848], [0.983, 4.012, 22.535], [1.265, 7.948, 14.175], [4.534, 5.772, 16.996], [7.352, 4.014, 18.88], [3.468, 9.257, 20.773], [9.894, 7.107, 18.279], [4.816, 4.019, 18.689], [2.208, 6.038, 14.512], [8.719, 2.262, 20.773], [0.984, 0.51, 22.535], [7.605, 7.51, 21.064], [1.86, 5.826, 16.697], [3.792, 7.508, 22.588], [10.191, 9.26, 22.172], [5.955, 5.744, 18.48], [8.718, 9.262, 20.786], [3.464, 5.759, 20.772], [0.554, 1.605, 15.282], [0.947, 2.259, 20.58], [4.846, 0.568, 18.702], [7.388, 2.132, 17.08], [0.938, 5.763, 20.583], [3.471, 2.257, 20.778], [6.233, 4.015, 22.536], [5.881, 2.297, 18.496], [3.793, 0.506, 22.592], [5.894, 9.302, 18.472], [2.086, 0.755, 18.8], [0.65, 1.916, 13.376], [0.338, 5.425, 13.816], [7.606, 0.511, 21.069], [2.202, 7.276, 18.922], [8.717, 5.762, 20.782], [6.232, 7.505, 22.531], [3.322, 7.562, 17.208], [7.603, 4.012, 21.063], [3.296, 0.643, 17.186], [4.939, 2.259, 22.168], [10.4, 10.215, 15.051], [6.193, 2.265, 20.585], [9.818, 1.191, 17.737], [0.982, 7.511, 22.545], [6.193, 9.255, 20.578], [2.354, 4.008, 21.063], [2.355, 0.507, 21.064], [10.342, 2.506, 12.317], [1.744, 2.507, 16.796], [4.43, 2.308, 16.9], [2.542, 0.675, 15.268], [6.376, 8.891, 14.932], [1.543, 8.806, 16.655], [10.588, 9.444, 18.458], [4.284, 9.38, 16.989], [9.072, 10.527, 13.257], [3.35, 9.391, 14.158], [3.325, 2.415, 14.024], [8.288, 1.037, 17.813], [5.403, 6.233, 14.377]]}, "run_times": ["melt and quench of 2 cells with the learned potential PET-MAD, 64 runs (157 atoms): 2,013 to 5,368 s each on 4 vCPUs (AMD EPYC, Intel Xeon).", "r²SCAN relaxation, 124 runs (157 atoms): 107 to 749 s each on 16 vCPUs (AMD EPYC, Intel Xeon).", "HSE06 single point, 4 runs (157 atoms): 592 to 692 s each on 16 vCPUs (AMD EPYC)."]}